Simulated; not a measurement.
{"formula": "La3CuSnSe7", "space_group": "P6_3", "property": "point defect", "of": {"defect": "Sb on Sn's site"}, "method": {"name": "r²SCAN+rVV10 supercell at one k-point, searched from several starting structures in PBEsol, corrected for its size, and set against HSE06's band edges", "program": "VASP 6.6.1, with our DFT code for the band edges and the permittivity, and pydefect 0.10.1 for the correction"}, "notes": ["Charges from +1 to −1 were calculated, in a supercell of 48 atoms whose images lie 10.7 Å apart. There, at one mean-value k-point, away from Γ, VASP relaxed eleven defect structures with PBEsol, and then, with r²SCAN+rVV10, the best at each charge that the defect held. A relaxation stops, often at its first step in the second functional, once it is predicted to gain under 4 meV more in the first or 8 meV in the second, and that gain is counted. One that runs out of steps may have up to 50 meV left. The size correction (after Kumagai and Oba) uses a static permittivity of 15.6 to 19.4 by axis.", "The remaining notes are on the crystal's structure and ground state.", "r²SCAN+rVV10 puts Cu's and Ag's filled d levels too high, so such a compound's gap is typically 0.6 to 1.1 eV too narrow, and can close."], "caution": "Some of these results are doubtful; see the notes after them.", "values": {"host_band_gap_eV": 2.18, "stable_charges": [1, 0, -1], "transition_levels": [{"charges": "+1/0", "above_valence_band_eV": 1.06, "below_conduction_band_eV": 1.12}, {"charges": "0/-1", "above_valence_band_eV": 1.27, "below_conduction_band_eV": 0.91}], "formation_energy_with_fermi_level_at_valence_band_top_eV": {"+1": -0.5, "0": 0.56, "-1": 1.82}, "formation_energy_with_fermi_level_in_mid_gap_eV": 0.56, "growth_for_these_energies": {"favours_the_defect": "most", "chemical_potentials_from_elements_at_0_K_eV": {"Sb": 0.0, "Sn": -0.88}, "in_equilibrium_with": ["elemental Sb", "solid LaCuSe₂ from the Materials Project", "solid La₁₀Se₁₉ from the Materials Project", "solid Sb₂Se₃ from the Materials Project"]}, "unpaired_electrons": {"+1": 0, "0": 1, "-1": 0}, "capture_of_a_carrier": {"charge_before": 1, "captures": "electron", "zero_phonon_line_eV": 1.12, "relaxation_energy_eV": 0.34, "mean_phonon_energy_meV": 22, "huang_rhys_factor": 15.7, "classical_barrier_to_nonradiative_capture_eV": 0.44, "emission_peak_if_radiative_eV": 0.78, "emission_width_at_300_K_eV": 0.32}}, "structure": {"cell": {"a": 10.719, "c": 6.313}, "sites": [["La", "6c", 0.1372, 0.3561, 0], ["Cu", "2a", 0, 0, 0.4624], ["Sn", "2b", "1/3", "2/3", 0.5805], ["Se", "2b", "1/3", "2/3", 0.1865], ["Se", "6c", 0.0858, 0.5702, 0.7452], ["Se", "6c", 0.099, 0.2532, 0.475]], "relaxed_in": "r²SCAN+rVV10", "starting_structure": "a calculated one from the Materials Project"}, "ground_state": {"method": "r²SCAN+rVV10", "program": "our DFT code", "energy_above_hull_meV_per_atom": 0, "magnetic_order": "none"}, "notes_on_the_results": {"notes": ["Aligned by the mean electrostatic potential, HSE06's valence-band top lies 0.35 eV below r²SCAN+rVV10's, and its conduction-band bottom 0.24 eV above r²SCAN+rVV10's, whose gap is 1.59 eV with the supercell's settings. These values leave out spin–orbit coupling, which narrows the ground state's gap by 0.08 eV. Unless it is said below, a deep level stays put while those edges move, so its depth changes by that edge's shift.", "At a charge of +1, it has 4 Se at 2.49 to 2.53 Å, where Sn had 4 Se at 2.49 to 2.54 Å. At a charge of 0, with one unpaired electron and 78% of the atoms' spin on four Se and one Sb, it has 4 Se at 2.61 Å, where Sn had 4 Se at 2.49 to 2.54 Å. At a charge of −1, it has 4 Se at 2.68 to 2.72 Å, where Sn had 4 Se at 2.49 to 2.54 Å.", "At a charge of +1 the defect can capture an electron from the conduction-band bottom, which frees 1.12 eV. The atoms then move, by 2.6 amu^½ Å in mass-weighted distance, and give 0.34 eV to phonons, so the emission peaks at 0.78 eV. Of that relaxation, 0.10 eV is the correction for the cell's size, mostly for the ions' polarisation beyond it. The motion and its forces are only those within the cell. By the forces that set off that motion, the phonons' mean energy is 22 meV, and so the Huang–Rhys factor is 16. That makes the band 0.20 eV wide at half its height in the cold, and 0.32 eV at 300 K. The two states' parabolas cross 0.44 eV up, which is the classical barrier to capture without light. Any error in HSE06's gap passes into these energies. Stiff modes rule the phonons' mean energy, so the Huang–Rhys factor is a lower bound. In our tests in GaN, this method's emission peaks were 0.15 to 0.9 eV too low.", "With the Fermi level less than 0.50 eV above the valence-band top, or less than 0.35 eV below the conduction-band bottom, its energy is below zero, so it would form until it had pushed the Fermi level back.", "The charge 0 is stable by only 0.10 eV, which is within this method's error, so it may not be stable at all. Only the nearest neighbours are listed, so longer bonds may be left out."], "on_the_method": {"known_error": "Twenty donors' levels were 0.15 eV from measured ones on average, but the seven deeper than 0.1 eV were 0.4 off and the worst 1.4; formation energies were 0.5 eV off for Schottky and Frenkel pairs, nearly all in halides, and a like calculation of neutral oxygen vacancies was 0.8 eV off."}}, "run_times": {"this_property": ["Our DFT code, r²SCAN single point, 2 runs (24 atoms): 25 s (36 k-points) and 38 s (96 k-points) on 4 vCPUs (Intel Xeon 6975P-C).", "Our DFT code, r²SCAN single point with band energies, 3 runs (24 atoms): from 46 s (45 k-points, bands at 4 k-points) to 82 s (36 k-points, bands at 38 k-points) on 4 vCPUs (AMD EPYC), summing to 3.1 min.", "Our DFT code, HSE06 single point with band energies (24 atoms, 36 k-points, bands at 3 k-points): 8.8 min on 32 vCPUs (AMD EPYC).", "Our DFT code, r²SCAN DFPT Γ-point phonons, permittivity and Born charges with their ground state (24 atoms, 45 k-points, further k-points of its own for the field's response): 54 min on 4 vCPUs (AMD EPYC 7R43).", "pydefect, finite-size charge corrections, 11 runs: 2 to 3 s each on 4 vCPUs (AMD EPYC), summing to 30 s.", "Its runs, timed or not, include those on the perfect crystal, and any on an element, but not those behind its hull of competing phases."]}}